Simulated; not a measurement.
{"formula": "Cu3Ni(OH)6Br2", "space_group": "R-3m", "property": "effective masses", "method": {"name": "r²SCAN+U without spin–orbit coupling or phonons, as the bare bands' conductivity masses, averaged over each edge's carriers at 300 K", "program": "The DFT code and BoltzTraP2 26.3.1"}, "notes": ["A carrier's mass is the harmonic mean over directions.", "The distance to the next band is the least at one k-point, among the states within 0.1 eV of the edge.", "The masses are averaged over magnetic domains.", "The moments are held in their order, which a real crystal may have lost at 300 K. Another order, even of nearly the same energy, can halve or double a heavy mass.", "These masses can depend strongly on the U, and with the same U two codes differed by a quarter in one of our tests. Real carriers in such a crystal may hop as small polarons, which are left out.", "The remaining notes are on the crystal's structure and ground state.", "A non-collinear magnetic order, of which none was calculated, may be lower.", "r²SCAN+U can choose the wrong magnetic order, or give one to a crystal that really has none."], "caution": "Some of these results are doubtful; see the notes after them.", "structure": {"cell": {"a": 6.983, "c": 13.986}, "sites": [["Cu", "9d", 0.5, 0, 0.5], ["Ni", "3a", 0, 0, 0], ["O", "18h", 0.1225, 0.8775, 0.1068], ["H", "18h", 0.1366, 0.8634, 0.5872], ["Br", "6c", 0, 0, 0.3126]], "relaxed_in": "r²SCAN+U (U = 2.4 eV on Ni)", "starting_structure": "a calculated one from the Open Quantum Materials Database"}, "values": {"electron_mass_mₑ": 15, "electron_masses_by_direction_mₑ": {"in the ab plane": 15, "along c": 14}, "electron_density_of_states_mass_mₑ": 11, "effective_density_of_conduction_states_at_300_K_per_cm3": 9.5e+20, "distance_to_the_next_conduction_band_of_its_spin_eV": 0.16, "hole_mass_mₑ": 4.8, "hole_masses_by_direction_mₑ": {"in the ab plane": 4.7, "along c": 5.2}, "hole_density_of_states_mass_mₑ": 8.0, "effective_density_of_valence_states_at_300_K_per_cm3": 5.7e+20, "distance_to_the_next_valence_band_of_its_spin_eV": 0.01}, "ground_state": {"method": "r²SCAN+U", "program": "dft", "energy_above_hull_meV_per_atom": 0, "magnetic_order": "antiferromagnetic"}, "notes_on_the_results": {"notes": ["The gap of these bands, 1.16 eV, is well under HSE06's, 3.34, but HSE06 can overstate the gaps of such compounds, so either may be the nearer.", "The magnetic cell is twice as large as the crystal's primitive cell. That folds the bands, so the next band can be the same one, brought from another wavevector.", "The remaining notes are on the crystal's structure and ground state.", "In its magnetic order, a distortion strains the crystal by up to 0.2% and shifts atoms by up to 0.02 Å, which is averaged out in the structure that is given.", "The crystal has moments on Cu, which has no U, and in our tests on such compounds the gap in r²SCAN+U was typically a third of HSE06's."], "on_the_method": {"known_error": "We have no test on magnets or on bands as narrow as its electrons' and holes', whose masses depend strongly on the functional and the U, and whose real carriers often hop as small polarons."}}, "run_times": {"this_property": ["r²SCAN+U single point with band energies, 6 runs (36 atoms, 108 k-points, spin-polarised): from 75 s (bands at 1 k-point) to 5.1 min (bands at 110 k-points) on 16 vCPUs, summing to 19 min.", "BoltzTraP2, band interpolation and Boltzmann transport (36 atoms, 18 bands, 395 irreducible k-points): 6 s on 4 vCPUs (AMD EPYC).", "Together these used 5.2 vCPU-hours."]}}